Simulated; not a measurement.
{"formula": "ThGeS", "space_group": "I4/mmm", "property": "Bader charges", "method": {"name": "r²SCAN, with Bader's analysis of the density", "program": "our DFT code", "known_error": "In our tests on over 100 crystals, our DFT code's and VASP's mean charges of an element differed by 0.01 e in the median, and by about 0.3 e at most, in perchlorates, where our DFT code's match a calculation with all the electrons."}, "notes": ["A Bader charge is not an oxidation state: in a salt it's usually smaller, and in an alloy it also counts how the atoms share the space.", "Our own script averages the atoms' charges, and gives any maximum of the density on a bond between two like atoms of a non-metal or metalloid to those atoms.", "Electrons between the atoms, as in an electride, count as an atom's unless the density has a maximum there.", "The values leave out spin–orbit coupling."], "caution": "The crystal's structure or ground state is in some doubt; see the notes after the results.", "values": {"mean_charges_e": {"Th": 2.01, "Ge": -0.71, "S": -1.31}, "mean_basin_volumes_Å3": {"Th": 21.0, "Ge": 22.3, "S": 24.2}}, "structure": {"cell": {"a": 3.967, "c": 17.165}, "sites": [["Th", "4e", 0, 0, 0.1391], ["Ge", "4c", 0, 0.5, 0], ["S", "4e", 0, 0, 0.3122]], "relaxed_in": "r²SCAN", "starting_structure": "a measured one from the Crystallography Open Database"}, "ground_state": {"method": "r²SCAN", "program": "our DFT code", "energy_above_hull_meV_per_atom": 0, "magnetic_order": "none"}, "notes_on_the_results": {"notes": ["The remaining notes are on the crystal's structure and ground state.", "Learned potentials relaxed some other structures of this formula and put them higher, and DFT didn't calculate them, so one may still be lower."]}, "run_times": {"this_property": ["Our DFT code, r²SCAN single point with Bader charges (6 atoms, 675 k-points): 12 s on 4 vCPUs (AMD EPYC)."]}}